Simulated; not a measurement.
{"formula": "K2TlBiF6", "space_group": "R3", "property": "electric field gradients and quadrupole couplings", "method": {"name": "r²SCAN", "program": "dft", "known_error": "In our tests on 74 crystals, 83 quadrupole couplings of various elements lay typically 10% from the measured ones, and within 25% four times in five, though small ones can be far off."}, "notes": ["The gradients are for atoms at rest. Vzz is the tensor's principal value of largest size. A coupling is the size of eQVzz/h, for the isotope's tabulated quadrupole moment Q (Stone, IAEA, INDC(NDS)-0833, 2021, and for Bi arXiv:2503.19488). A site's number counts its element's sites in the structure's order. The gradients are calculated with harder PAW data than usual, which can change the gradients at elements other than Bi by about a tenth.", "Spin–orbit coupling is left out, which can move the gradients at and beside Tl and Bi. In our tests it moved some heavy elements' by next to nothing, and Bi's in Bi₂Se₃ by over half.", "The remaining notes are on the crystal's structure and ground state.", "Without spin–orbit coupling, the gap in r²SCAN of a compound of Pb, Bi or Po can be far wider than the real one, as it is in PbTe and Bi₂Te₃.", "With spin–orbit coupling a gap in r²SCAN is usually too narrow, so it needn't be nearer the real one than the gap without."], "values": {"sites": {"K1": {"Vzz_1e21_V_per_m2": 2.17, "asymmetry": 0.0, "isotope": "39K", "quadrupole_coupling_size_MHz": 3.16, "highest_NQR_line_MHz": 1.58}, "K2": {"Vzz_1e21_V_per_m2": 0.84, "asymmetry": 0.0, "isotope": "39K", "quadrupole_coupling_size_MHz": 1.23, "highest_NQR_line_MHz": 0.613}, "Tl": {"Vzz_1e21_V_per_m2": -0.74, "asymmetry": 0.0}, "Bi": {"Vzz_1e21_V_per_m2": -16.3, "asymmetry": 0.0, "Vzz_axis": "along c", "isotope": "209Bi", "quadrupole_coupling_size_MHz": 167, "highest_NQR_line_MHz": 27.8}, "F1": {"Vzz_1e21_V_per_m2": 3.89, "asymmetry": 0.28}, "F2": {"Vzz_1e21_V_per_m2": 7.33, "asymmetry": 0.08}}}, "structure": {"cell": {"a": 6.666, "c": 15.768}, "sites": [["K", "3a", 0, 0, 0], ["K", "3a", 0, 0, 0.4927], ["Tl", "3a", 0, 0, 0.2284], ["Bi", "3a", 0, 0, 0.7245], ["F", "9b", -0.0161, 0.3683, 0.4462], ["F", "9b", 0.0911, 0.6706, 0.2982]], "relaxed_in": "r²SCAN", "starting_structure": "a calculated one from the Alexandria database"}, "ground_state": {"method": "r²SCAN", "program": "dft", "energy_above_hull_meV_per_atom": 40, "magnetic_order": "none"}, "notes_on_the_results": {"notes": ["By Löwdin's projections, Bi's p orbital along the axis of Vzz holds 0.48 electrons, and the two across it 0.43 each on average. These counts move charge from anions to cations, so they compare only between sites with like neighbours, and to about 0.03 electron. In our tests an imbalance of under 0.2 electron followed the gradient poorly."]}, "run_times": {"this_property": ["r²SCAN single point with electric field gradients (10 atoms, 6×6×6 k-mesh, 800 eV cutoff): 56 s on 4 vCPUs (Intel Xeon).", "r²SCAN single point (10 atoms, 6×6×6 k-mesh): 18 s on 4 vCPUs (AMD EPYC).", "Together these used 4.9 vCPU-minutes."]}}